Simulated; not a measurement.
{"formula": "Na4BiIn3O8", "space_group": "R-3m", "property": "effective masses", "method": {"name": "r²SCAN without spin–orbit coupling or phonons, as the bare bands' conductivity masses, averaged over each edge's carriers at 300 K", "program": "The DFT code and BoltzTraP2 26.3.1", "known_error": "In our tests against HSE06 with spin–orbit coupling, r²SCAN's mean masses were 8% off for the electrons of 12 semiconductors and 13% off for the holes of nine, which were mostly too light."}, "notes": ["A carrier's mass is the harmonic mean over directions.", "The distance to the next band is the least at one k-point, among the states within 0.1 eV of the edge.", "Spin–orbit coupling on its heavy atoms can change the masses markedly.", "The calculated cell is nearly 4 copies of a smaller one. That folds the bands, so the next band can be the same one, brought from another wavevector.", "The remaining notes are on the crystal's structure and ground state.", "The gap of an oxide of Zn, Cd, In or tetravalent Sn in r²SCAN is often half the real one."], "structure": {"cell": {"a": 6.634, "c": 16.439}, "sites": [["Na", "3a", 0, 0, 0], ["Na", "9e", 0.5, 0, 0], ["Bi", "3b", 0, 0, 0.5], ["In", "9d", 0.5, 0, 0.5], ["O", "6c", 0, 0, 0.2378], ["O", "18h", 0.1577, 0.8423, 0.0939]], "relaxed_in": "r²SCAN", "starting_structure": "a calculated one from the Alexandria database"}, "values": {"electron_mass_mₑ": 0.54, "electron_masses_by_direction_mₑ": {"in the ab plane": 0.51, "along c": 0.63}, "electron_density_of_states_mass_mₑ": 0.54, "effective_density_of_conduction_states_at_300_K_per_cm3": 9.8e+18, "distance_to_the_next_conduction_band_eV": 1.16, "hole_mass_mₑ": 2.6, "hole_masses_by_direction_mₑ": {"in the ab plane": 1.8, "along c": 34}, "hole_density_of_states_mass_mₑ": 9.3, "effective_density_of_valence_states_at_300_K_per_cm3": 7.2e+20, "distance_to_the_next_valence_band_eV": 1.67}, "ground_state": {"method": "r²SCAN", "program": "dft", "energy_above_hull_meV_per_atom": 49, "magnetic_order": "none"}, "run_times": {"this_property": ["r²SCAN single point with band energies, 2 runs (16 atoms, 50 k-points): 10 s (bands at 1 k-point) and 14 s (bands at 40 k-points) on 4 vCPUs (Intel Xeon).", "r²SCAN single point with band energies, 4 runs (16 atoms, 50 k-points): from 9 s (bands at 320 k-points) to 26 s (bands at 218 k-points) on 16 vCPUs, summing to 75 s.", "BoltzTraP2, band interpolation and Boltzmann transport (16 atoms, 2 bands, 473 irreducible k-points): 5 s on 4 vCPUs (AMD EPYC).", "Together these used 22 vCPU-minutes."]}}